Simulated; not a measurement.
{"formula": "Tl3Bi2Cl9", "space_group": "P321", "property": "relaxed structure and formation energy", "method": {"name": "r²SCAN+rVV10", "program": "dft"}, "notes": ["The values with spin–orbit coupling rest on a further run, with no atom moved. All the others leave it out. In our tests on four compounds of Pb, formation energies lay 0.12 eV per atom below measured enthalpies on average without the coupling, and 0.03 below with it.", "The hull is built from a list of measured and predicted phases of these elements, in the same method. Most of those were relaxed by a learned potential and then loosely by DFT, which in a few left the potential's cell as it was.", "Without spin–orbit coupling, which lowers free atoms of Tl, Pb, Bi and Po, the cohesive energy is too high.", "A label such as Tl1 counts that element's sites, in the structure's order.", "The formation energy is relative to hcp Tl, rhombohedral Bi and Cl₂ molecules.", "Our list of phases has no other structure of this formula, so none was compared.", "Without spin–orbit coupling, the gap in r²SCAN+rVV10 of a compound of Pb, Bi or Po can be far wider than the real one, as it is in PbTe and Bi₂Te₃.", "With spin–orbit coupling a gap in r²SCAN+rVV10 is usually too narrow, so it needn't be nearer the real one than the gap without."], "caution": "Some of these results are doubtful; see the notes after them.", "values": {"formation_energy_eV_per_atom": -1.213, "energy_above_hull_meV_per_atom": 57, "cohesive_energy_eV_per_atom": 2.92, "band_gap_eV": 3.46, "gap_is_direct": false, "least_direct_gap_eV": 3.63, "density_g_per_cm3": 5.12, "volume_Å3_per_atom": 31.28, "magnetic_order": "none", "formation_energy_with_spin_orbit_eV_per_atom": -1.111, "band_gap_with_spin_orbit_eV": 2.34, "least_direct_gap_with_spin_orbit_eV": 2.56, "dimensions_of_bonding": 3, "is_polar": false, "nearest_neighbours_Å": {"Bi–Cl": 2.59, "Tl–Cl": 3.13}, "neighbours": {"Tl1": "3 Cl at 3.13 Å [TlCl₃ trigonal plane]", "Tl2": "9 Cl (3 at 3.37, 3 at 3.41 and 3 at 3.97 Å) [3 more Cl at 4.19 Å]", "Bi": "6 Cl (3 at 2.59 and 3 at 2.80 Å) [BiCl₆ octahedron, angles 85 to 95°]", "Cl1": "2 Bi at 2.80 Å (158° apart) and 1 Tl at 3.13 Å", "Cl2": "1 Bi at 2.59 Å and 4 Tl (2 at 3.37 to 3.41 and 2 at 3.84 to 3.97 Å)"}, "lowest_mixture_of_other_formulas": [{"formula": "Tl2BiCl5", "space_group": "Pnma", "share_of_atoms": 0.857, "formation_energy_eV_per_atom": -1.276, "structure_is_from": "Alexandria"}, {"formula": "BiCl3", "space_group": "Cmc2_1", "share_of_atoms": 0.143, "formation_energy_eV_per_atom": -1.23, "structure_is_from": "our own calculations"}], "energy_above_that_mixture_meV_per_atom": 57}, "structure": {"cell": {"a": 7.349, "c": 9.365}, "sites": [["Tl", "1a", 0, 0, 0], ["Tl", "2d", "1/3", "2/3", 0.3816], ["Bi", "2d", "1/3", "2/3", 0.8136], ["Cl", "3e", 0.426, 0, 0], ["Cl", "6g", 0.1278, 0.7956, 0.6589]], "relaxed_in": "r²SCAN+rVV10", "before_relaxation": {"source": "a calculated one, made by putting other elements into a structure from the Materials Project or the Crystallography Open Database and relaxing it with the learned potential PET-OMat", "space_group": "P321", "cell": {"a": 7.77, "c": 9.717}, "sites": [["Tl", "1a", 0, 0, 0], ["Tl", "2d", "1/3", "2/3", 0.4077], ["Bi", "2d", "1/3", "2/3", 0.8335], ["Cl", "3e", 0.4026, 0, 0], ["Cl", "6g", 0.0995, 0.7356, 0.6766]]}}, "notes_on_the_results": {"notes": ["DFT reaches this structure both by itself and after a learned potential has taken the relaxation's first steps. No distortion of lower symmetry was looked for, except any that an order of spins or orbitals brings, so the crystal may be unstable against one.", "The crystal's relaxation moved far from the starting structure.", "Through its 3 Cl, Tl1 shares corners with 6 Bi. Through its 9 Cl, Tl2 shares faces with 3 Tl and 1 Bi, edges with 3 Bi, and corners with 6 Tl. Through its 6 Cl, Bi shares a face with 1 Tl, edges with 3 Tl, and corners with 3 Tl and 3 Bi (Bi–Cl–Bi 158°).", "No moments survive from a start with parallel spins.", "The band gap is indirect, from Γ to a point near k = (0, 0.23, 0.38). The least direct gap lies at Γ. Here k is in the reciprocal axes of the conventional cell."], "on_the_method": {"known_error": "On compounds with a large volume per atom in our tests, it missed measured formation enthalpies by 0.06 eV per atom and volumes by 1.7% on average. Its competing phases and elements may have used any of our builds. Put on one zero, their energies agreed within 0.13 meV per atom in nine of ten, but about one magnetic run in fifty ended in another state."}}, "run_times": {"relaxation_and_ground_state": ["The learned potential PET-MAD, first guess at the structure, which DFT may not use (14 atoms): 15 s on 4 vCPUs (AMD EPYC).", "r²SCAN+rVV10 single point, 3 runs (14 atoms, 18 k-points): from 10 s to 18 s (spin-polarised) on 4 vCPUs (AMD EPYC), summing to 41 s.", "r²SCAN+rVV10 relaxation, 3 runs (14 atoms, 18 k-points): from 20 s (6 steps) to 35 s (9 steps) on 4 vCPUs, summing to 82 s.", "r²SCAN+rVV10 relaxation (14 atoms, 100 k-points, 2 steps): 8 s on 16 vCPUs (AMD EPYC).", "r²SCAN+rVV10 single point with band energies (14 atoms, 18 k-points, bands at 25 k-points): 7 s on 16 vCPUs (AMD EPYC).", "r²SCAN+rVV10 single point with band energies, 2 runs (14 atoms, 18 k-points): 13 s (bands at 14 k-points) and 15 s (bands at 11 k-points) on 4 vCPUs (AMD EPYC).", "r²SCAN+rVV10+SOC single point with band energies, 2 runs (14 atoms, 18 k-points): 13 s (bands at 9 k-points) and 18 s (with a search for the band edges over many further k-points) on 16 vCPUs.", "Together these used 23 vCPU-minutes."]}}